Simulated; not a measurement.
{"material": "amorphous Sb₅₉Se₂₇Te₁₄", "family": "selector and phase-change alloys", "design": {"base": "Sb", "second": "Se", "second_percent": 27, "third": "Te", "third_percent": 14, "fourth": null, "fourth_percent": 0}, "nominal_atomic_percent": {"Sb": 59.0, "Se": 27.0, "Te": 14.0}, "method": "One cell of this glass, which learned potentials quenched from the melt and DFT then relaxed. One cell's values scatter about the glass's. The melts were cooled under a load, which was chosen to bring six trial glasses near their measured densities. So fast a quench leaves more disorder than a real glass has, and the composition may really crystallise or unmix. VASP then calculated the cells in r²SCAN+rVV10 at one k-point, without spin. A cell counts as relaxed if no force is over 0.15 eV/Å. A learned potential proposes how the ions follow a strain or a field, and directions in which it slides are pinned. That can leave one cell's modulus a fifth too high. The moduli are Voigt's averages, an upper bound. Neighbours are counted within 0.4 Å of the sum of their covalent radii but not across four-membered rings, and their means are over the atoms. The mean bond length averages each kind of bond's median. The formation energy is from the elements' crystals and molecules, whose runs had their own cutoff and k-meshes, with no correction. The electrons' responses are plain r²SCAN's. The spectrum is of independent electrons on a finer mesh, with the empty bands raised by HSE06's shift. Tauc's line is fitted where α is 100,000 to 400,000 per cm. The index is at 1550 nm, from that spectrum alone. The index leaves out the defects' absorption, below the Tauc gap or under 0.25 eV in r²SCAN. A nearly gapless cell's index can be a fifth from the others'.", "check_against_measurements": {"summary": "Against measurements on chalcogenide films and glasses, this method's mean error, and its root-mean-square error in a change, were: density 3% low and 4% (32 cases, and 1 with no value); Young's modulus 14% low and 20% (32 cases); index 7% high and 11% (18 cases); dielectric constant κ 4% high and 24% (8 cases, and 2 with no value); Tauc gap 22% low and 29% (27 cases). Over amorphous materials of all sorts, they were 1% high and 2% for 50 bond lengths, and 1% high and 13% for 53 coordination numbers. Between like materials the Tauc gap did no better than predicting no change. There were too few cases to judge dielectric constant κ. No formation energy or thermal conductivity was compared.", "properties": {"density": {"bar": "met", "least_change_taken_as_resolved": "10%"}, "Young's modulus": {"bar": "missed, with an error in a change of 20%, against a bar of 13% and 44% for predicting no change", "least_change_taken_as_resolved": "22%"}, "refractive index": {"bar": "missed, with an error in a change of 11%, against a bar of 3.5% and 22% for predicting no change", "least_change_taken_as_resolved": "13%"}, "mean bond length": {"bar": "missed, with an error in a change of 2.7% among films, against a bar of 2% and 22% for predicting no change", "least_change_taken_as_resolved": "4%"}, "mean coordination number": {"bar": "missed, with an error in a change of 13% (15% among films), against a bar of 10% and 69% for predicting no change", "least_change_taken_as_resolved": "17%"}}, "failed": {"Tauc gap, between like materials": "an error in a change of 29%, against a bar of 9% and 24% for predicting no change"}}, "atoms_in_the_cell": {"Sb": 58, "Se": 27, "Te": 14}, "density_g_per_cm3": 5.805, "youngs_modulus_gpa": 23.506, "mean_coordination": 2.707, "mean_bond_length_angstrom": 2.811, "formation_energy_ev_per_atom": -0.027, "refractive_index": 5.216, "tauc_gap_ev": 0.525, "bulk_modulus_gpa": 20.692, "shear_modulus_gpa": 8.967, "hse06_gap_between_levels_at_gamma_ev": 0.68, "failures": ["It gave no response to a field. The electrons didn't reach self-consistency."], "structure_from_the_learned_potential": {"cubic_cell_side_angstrom": 14.399, "positions_angstrom": {"Sb": [[10.802, 7.736, 0.927], [3.381, 9.827, 12.631], [9.46, 2.977, 5.66], [5.145, 13.647, 12.26], [2.822, 12.568, 13.498], [3.14, 13.874, 5.117], [9.965, 3.17, 9.94], [11.706, 1.772, 13.889], [7.11, 11.598, 12.387], [3.892, 2.161, 5.985], [8.34, 13.078, 3.494], [4.964, 2.774, 3.338], [9.021, 12.762, 10.464], [5.523, 4.7, 10.225], [4.256, 7.935, 1.653], [9.307, 9.515, 9.426], [7.994, 10.616, 2.04], [3.493, 5.485, 14.27], [4.292, 12.459, 1.564], [14.384, 0.072, 2.819], [1.857, 1.781, 13.056], [4.383, 6.818, 11.902], [7.261, 8.134, 11.101], [7.633, 6.335, 6.392], [5.47, 10.367, 3.505], [9.555, 11.539, 5.707], [13.797, 4.409, 1.229], [1.296, 11.917, 2.915], [9.164, 2.487, 1.906], [14.331, 11.335, 0.475], [11.672, 13.492, 3.276], [13.572, 7.399, 12.726], [11.069, 0.572, 9.271], [7.109, 0.541, 7.608], [1.995, 6.734, 3.62], [3.515, 0.83, 1.531], [8.822, 5.032, 13.567], [12.905, 1.923, 7.335], [6.789, 6.726, 2.322], [2.073, 6.603, 10.17], [1.209, 2.766, 4.934], [12.538, 5.679, 4.768], [5.745, 1.335, 14.138], [12.358, 12.391, 5.923], [7.523, 10.976, 7.76], [6.444, 8.97, 5.941], [12.57, 4.026, 11.203], [3.877, 7.741, 6.66], [11.883, 10.82, 1.999], [13.539, 10.323, 4.261], [1.229, 0.946, 10.199], [0.784, 4.529, 13.083], [4.487, 13.355, 9.461], [13.099, 12.537, 11.868], [1.312, 11.698, 7.728], [13.717, 7.089, 2.461], [12.705, 9.434, 9.678], [11.902, 8.227, 6.013]], "Se": [[6.164, 6.998, 8.941], [12.822, 12.067, 9.274], [5.543, 10.51, 10.564], [8.446, 5.703, 11.113], [6.757, 13.201, 0.947], [2.116, 12.432, 10.182], [9.371, 2.41, 12.465], [3.576, 1.411, 9.161], [7.411, 1.731, 3.746], [8.375, 7.708, 14.306], [12.75, 0.795, 11.572], [3.78, 11.927, 6.816], [11.315, 4.002, 7.334], [7.457, 0.608, 10.162], [0.787, 13.986, 6.429], [5.39, 9.488, 14.257], [11.7, 9.077, 13.303], [3.318, 4.783, 8.782], [4.168, 2.928, 12.518], [10.644, 12.149, 12.52], [2.379, 9.027, 4.957], [6.067, 12.719, 4.794], [0.273, 9.418, 11.382], [12.286, 6.503, 10.587], [11.524, 5.402, 14.186], [13.922, 0.147, 0.263], [9.622, 0.184, 6.877]], "Te": [[0.112, 3.488, 9.12], [2.935, 9.089, 8.955], [9.407, 9.168, 4.125], [9.773, 14.393, 0.585], [11.509, 2.297, 3.525], [1.401, 8.834, 0.344], [2.048, 3.783, 2.392], [1.021, 5.439, 6.021], [9.991, 7.133, 8.015], [6.201, 4.484, 0.642], [7.151, 3.39, 7.555], [5.211, 5.629, 4.548], [9.46, 5.508, 4.166], [14.215, 8.383, 7.579]]}}, "structure_relaxed_by_dft": {"cubic_cell_side_angstrom": 14.645, "positions_angstrom": {"Sb": [[10.865, 7.801, 0.953], [3.43, 10.017, 12.903], [9.682, 3.087, 5.832], [5.212, 13.797, 12.406], [2.955, 12.773, 13.804], [3.153, 14.223, 5.242], [10.212, 3.232, 10.072], [12.188, 1.796, 14.21], [7.202, 11.743, 12.436], [4.06, 2.274, 5.897], [8.213, 13.304, 3.472], [5.201, 2.782, 3.246], [9.063, 12.921, 10.475], [5.438, 4.854, 10.203], [4.721, 8.152, 1.76], [9.302, 9.586, 9.45], [7.911, 10.668, 2.254], [3.582, 5.192, 14.248], [4.551, 12.696, 1.584], [14.474, 14.594, 2.985], [1.815, 1.897, 13.264], [4.27, 6.895, 12.025], [7.232, 8.183, 11.11], [7.65, 6.3, 6.341], [5.379, 10.397, 3.666], [9.622, 11.833, 5.802], [14.129, 4.495, 1.414], [1.188, 12.017, 3.083], [9.559, 2.66, 2.159], [0.075, 11.42, 0.521], [11.794, 13.537, 3.362], [13.629, 7.462, 13.074], [11.306, 0.611, 9.427], [7.331, 0.576, 7.849], [2.008, 6.951, 3.69], [3.74, 0.809, 1.492], [9.109, 5.141, 13.469], [13.068, 1.984, 7.45], [7.306, 6.968, 1.992], [2.022, 6.677, 10.208], [1.339, 2.9, 4.926], [12.71, 5.842, 4.875], [5.979, 1.185, 14.331], [12.468, 12.538, 6.077], [7.489, 11.084, 7.787], [6.452, 9.028, 6.014], [12.723, 3.966, 11.367], [3.924, 7.773, 6.82], [12.144, 10.945, 1.891], [13.618, 10.495, 4.339], [1.32, 1.102, 10.394], [0.816, 4.68, 13.432], [4.499, 13.614, 9.582], [13.035, 12.696, 12.233], [1.287, 12.136, 7.882], [13.945, 7.208, 2.553], [12.918, 9.555, 9.936], [11.986, 8.373, 6.175]], "Se": [[6.132, 7.106, 8.929], [13.164, 12.188, 9.63], [5.591, 10.652, 10.685], [8.283, 5.676, 11.049], [6.96, 13.464, 0.789], [2.147, 12.732, 10.346], [9.767, 2.57, 12.679], [3.727, 1.503, 9.448], [7.699, 1.779, 3.833], [8.525, 7.94, 14.383], [13.08, 0.693, 11.901], [3.753, 12.238, 6.928], [11.546, 4.121, 7.48], [7.781, 0.647, 10.408], [0.932, 14.546, 6.823], [5.545, 9.671, 14.403], [11.731, 9.166, 13.547], [3.268, 4.952, 8.683], [4.2, 3.018, 12.822], [10.499, 12.553, 12.65], [2.417, 9.148, 5.112], [6.042, 13.224, 4.844], [0.231, 9.3, 11.636], [12.288, 6.469, 11.012], [11.685, 5.358, 0.229], [14.239, 0.111, 0.404], [9.867, 0.352, 7.105]], "Te": [[0.056, 3.533, 9.281], [2.877, 9.203, 9.082], [9.807, 9.6, 4.115], [10.128, 0.192, 0.728], [11.774, 2.128, 3.996], [1.586, 8.981, 0.401], [2.252, 3.903, 2.465], [0.958, 5.567, 6.018], [10.106, 7.242, 8.123], [6.883, 4.441, 0.648], [7.222, 3.441, 7.712], [5.382, 5.859, 4.469], [9.588, 5.579, 4.242], [14.346, 8.644, 7.707]]}}, "run_times": ["melt and quench on a learned NEP in LAMMPS, and an anneal on PET-MAD-S 1.6, 6 runs (99 to 101 atoms): 968 to 1,256 s each on 4 vCPUs (AMD EPYC).", "r²SCAN+rVV10 relaxation in VASP, 6 runs (99 to 101 atoms): 609 to 2,224 s each on 16 vCPUs (AMD EPYC).", "a step, with no result, 4 runs: 79 to 7,411 s each on 16 vCPUs (AMD EPYC).", "r²SCAN+rVV10 elastic constants in VASP, 6 runs (99 to 101 atoms): 780 to 1,951 s each on 16 vCPUs (AMD EPYC, Intel Xeon).", "HSE06 levels in VASP, 4 runs (99 to 101 atoms): 135 to 261 s each on 16 vCPUs (AMD EPYC).", "r²SCAN optical spectrum in VASP, 4 runs (99 to 101 atoms): 289 to 619 s each on 16 vCPUs (AMD EPYC, Intel Xeon)."]}